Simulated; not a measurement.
{"formula": "YScPt2", "space_group": "P2_1/m", "property": "plasma frequency and Fermi velocity", "method": {"name": "r²SCAN", "program": "The DFT code and BoltzTraP2 26.3.1", "known_error": "In our tests on 28 metals, its plasma frequencies missed the measured ones by 13% in the median and were mostly too high, most of all in the magnets Fe and FeSn, at 1.7 and 2.6 times the measured."}, "notes": ["BoltzTraP2 interpolated the bands from 372 irreducible k-points. The sums over the Fermi surface are at 300 K, without spin–orbit coupling. The plasma frequency is Drude's, unscreened. All electrons are taken to have one mean free path λ, which isn't calculated. Correlations that make electrons heavier are left out."], "values": {"plasma_frequency_eV": 4.33, "rms_fermi_velocity_1e5_m_per_s": 5.14, "resistivity_times_mean_free_path_1e-16_ohm_m2": 13.9, "lowest_plasma_frequency_eV": 3.71, "highest_plasma_frequency_eV": 5.07, "resistivity_times_mean_free_path_along_best_axis_1e-16_ohm_m2": 10.7, "resistivity_times_mean_free_path_along_worst_axis_1e-16_ohm_m2": 18.2}, "structure": {"cell": {"a": 5.731, "b": 4.521, "c": 6.582, "beta": 111.54}, "sites": [["Y", "2e", 0.1739, 0.25, 0.3917], ["Sc", "2e", 0.633, 0.25, 0.8931], ["Pt", "2e", 0.1152, 0.25, 0.8918], ["Pt", "2e", 0.6363, 0.25, 0.2953]], "relaxed_in": "r²SCAN", "starting_structure": "a calculated one from the Alexandria database"}, "ground_state": {"method": "r²SCAN", "program": "dft", "energy_above_hull_meV_per_atom": 49, "magnetic_order": "none"}, "notes_on_the_results": {"notes": ["The plasma frequency is 5.07 eV at 16° from the normal to the bc plane, 4.11 at 16° from c and 3.71 along b, with a root mean square of 4.33. On their own k-mesh, these sums have 0.54 states per eV and atom at the Fermi level.", "The resistivity times λ is 10.7 × 10⁻¹⁶ Ω m² at 11° from the normal to the bc plane, 14.9 at 11° from c and 18.2 along b, with a harmonic mean of 13.9.", "The remaining notes are on the crystal's structure and ground state.", "The crystal lies 49 meV per atom above another structure of this formula, one from our own calculations in space group Cmcm."]}, "run_times": {"this_property": ["r²SCAN single point with band energies, 3 runs (8 atoms, 288 k-points): from 11 s (bands at 372 k-points) to 14 s (bands at 320 k-points) on 16 vCPUs (AMD EPYC), summing to 37 s.", "BoltzTraP2, band interpolation and Boltzmann transport, 2 runs (8 atoms, 5 bands): 6 s (135 irreducible k-points) and 6 s (372 irreducible k-points) on 4 vCPUs (AMD EPYC).", "Together these used 11 vCPU-minutes."]}}